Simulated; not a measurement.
{"formula": "GdMg3", "space_group": "Fm-3m", "property": "surface energy and work function", "of": {"face": "(1 0 0)", "terminations": ["2 Mg, with GdMg at 1.83 Å beneath it as cut", "GdMg, with 2 Mg at 1.83 Å beneath it as cut"]}, "method": {"name": "r²SCAN on a slab", "program": "dft", "known_error": "In our r²SCAN tests on four faces of Fe and Ni, work functions were 0.25 to 1.0 eV too low, and Fe's mean surface energy matched measurement; other magnets' are untested."}, "notes": ["The slab was started in the crystal's magnetic order, and no other was tried at the face.", "The surface stress is rough: in our test on one face of a metal, it went from 0.8 to 1.9 N/m with the mesh and the thickness.", "The moments are sizes, for each element's outermost atoms, however deep those lie. Each is within a sphere whose radius is about 0.4 of its atom's shortest bond, so a change in that bond at the face changes the value by that alone.", "The cut breaks 22.3 Gd–Mg (3.17 to 3.67 Å) and 22.3 Mg–Mg (3.16 to 3.67 Å) bonds per nm², for the two new faces together.", "The slab's two sides differ, so its energy and stress are their means, and any pair of numbers is in the order of the terminations.", "The slab is bare and stoichiometric. A learned potential (PET-OMat, with Tb for Gd) chose its cut and starting positions, from which r²SCAN relaxed it, with its middle held. A reconstruction may have been missed, and no other thickness was tried.", "The remaining notes are on the crystal's structure and ground state.", "A real form can lie above another if it is made at high pressure or temperature. DFT can also misrank two forms, as r²SCAN puts rutile above anatase, and hcp Co above bcc.", "r²SCAN can choose the wrong magnetic order in a metal."], "caution": "The crystal's structure or ground state is in some doubt; see the notes after the results.", "values": {"mean_surface_energy_J_per_m2": 0.98, "work_function_eV": [3.44, 3.24], "mean_tensile_surface_stress_averaged_over_directions_N_per_m": 1.5, "outer_atoms_move_out_from_slab_middle_A": [{"Mg": 0.1}, {"Gd": 0.09, "Mg": -0.1}], "moment_within_spheres_of_topmost_atoms_μB": [{"Gd": 7.45}, {"Gd": 7.49}], "their_moment_within_spheres_in_the_crystal_μB": [{"Gd": 7.43}, {"Gd": 7.43}]}, "structure": {"cell": {"a": 7.333}, "sites": [["Gd", "4a", 0, 0, 0], ["Mg", "4b", 0.5, 0.5, 0.5], ["Mg", "8c", 0.25, 0.25, 0.25]], "relaxed_in": "r²SCAN", "starting_structure": "a measured one from the Crystallography Open Database", "slab": {"atoms": 24, "thickness_A": 11.0, "surface_cell": {"a": 5.19, "b": 10.36, "gamma": 90.0}}}, "ground_state": {"method": "r²SCAN", "program": "dft", "energy_above_hull_meV_per_atom": 17, "magnetic_order": "antiferromagnetic"}, "notes_on_the_results": {"notes": ["The remaining notes are on the crystal's structure and ground state.", "The crystal lies 17 meV per atom above another structure of this formula, one built by analogy with a form of TmMg₃, in space group Pm-3m.", "In its magnetic order, a distortion strains the crystal by up to 0.3%, which is averaged out in the structure that is given."]}, "run_times": {"this_property": ["The learned potential PET-OMat, first guess at the structure, which DFT may not use (8 atoms): 8 s on 4 vCPUs (AMD EPYC).", "The learned potential PET-OMat, screening and relaxations of candidate slabs, 3 runs (at most 96 atoms): from 25 s (1 face) to 63 s (8 faces) on 16 vCPUs (AMD EPYC), summing to 1.9 min.", "r²SCAN relaxation in a fixed cell, 4 runs (spin-polarised, cell with vacuum): from 37 s (16 atoms, 49 k-points, 4 steps) to 1.8 min (32 atoms, 35 k-points, 5 steps) on 16 vCPUs (AMD EPYC), summing to 4.2 min.", "r²SCAN single point, 8 runs (spin-polarised): from 15 s (8 atoms, 968 k-points) to 2.9 min (32 atoms, 77 k-points, cell with vacuum) on 16 vCPUs (AMD EPYC), summing to 10 min.", "Together these used 4.4 vCPU-hours.", "These runs were for 4 cuts of its faces together."]}}